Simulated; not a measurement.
{"formula": "SrNi2Rh3", "space_group": "P6/mmm", "property": "surface energy and work function", "of": {"face": "(1 0 -1 0)", "terminations": ["SrRh, with Ni at 1.53 Å beneath it as cut", "Ni, with 2 Rh at 0.76 Å beneath it as cut"]}, "method": {"name": "r²SCAN on a slab", "program": "dft"}, "notes": ["The slab's two sides differ, so its energy and stress are their means, and any pair of numbers is in the order of the terminations.", "The slab is bare and stoichiometric. A learned potential (PET-OMat) chose its cut and starting positions, from which r²SCAN relaxed it, with its middle held."], "caution": "Some of these results are doubtful; see the notes after them.", "values": {"mean_surface_energy_J_per_m2": null, "work_function_eV": null}, "structure": {"cell": {"a": 5.289, "c": 3.977}, "sites": [["Sr", "1a", 0, 0, 0], ["Ni", "2c", "1/3", "2/3", 0], ["Rh", "3g", 0.5, 0, 0.5]], "relaxed_in": "r²SCAN", "starting_structure": "a calculated one from the Alexandria database", "slab": {"atoms": 18, "thickness_A": 13.7, "surface_cell": {"a": 3.98, "b": 5.29, "gamma": 90.0}}}, "ground_state": {"method": "r²SCAN", "program": "dft", "energy_above_hull_meV_per_atom": 58, "magnetic_order": "antiferromagnetic", "kind_of_order_is_decided_in_this_method": false}, "notes_on_the_results": {"notes": ["Those differ slightly, which adds to the error of any difference between the runs, and can by itself fail a check.", "The slab, or the cell that it's set against, may not have kept the crystal's state of spins and orbitals. So its figures are unreliable, and none is given as a value.", "The cut breaks 19.0 Sr–Rh (3.31 Å), 14.3 Sr–Ni (3.05 Å), 9.5 Ni–Rh (2.51 Å), 9.5 Rh–Rh (2.64 Å) and 4.8 Ni–Ni (3.05 Å) bonds per nm², for the two new faces together.", "The remaining notes are on the crystal's structure and ground state.", "The magnetic order is undecided, since the lowest states are too close to rank with confidence. DFT often gives a metal weak moments that the real one lacks, so this one's may not be real."], "on_the_method": {"known_error": "None applies, since it gives no value."}}, "run_times": {"this_property": ["The learned potential PET-OMat, first guess at the structure, which DFT may not use (6 atoms): 8 s on 4 vCPUs (Intel Xeon).", "The learned potential PET-OMat, screening and relaxations of candidate slabs, 3 runs (at most 96 atoms): from 33 s (1 face) to 3.0 min (12 faces) on 16 vCPUs (Intel Xeon), summing to 4.4 min.", "r²SCAN relaxation in a fixed cell, with its SCF unconverged, 3 runs (spin-polarised, cell with vacuum): from 16 min (18 atoms, 70 k-points, 2 steps) to 77 min (36 atoms, 28 k-points) on 16 vCPUs (Intel Xeon), summing to 2.6 h.", "r²SCAN relaxation in a fixed cell (18 atoms, 70 k-points, spin-polarised, cell with vacuum, 6 steps): 79 min on 16 vCPUs (Intel Xeon).", "r²SCAN relaxation in a fixed cell, 2 runs (spin-polarised, cell with vacuum): 1.8 h (36 atoms, 28 k-points, 4 steps) and 4.5 h (48 atoms, 24 k-points, 7 steps) on 32 vCPUs (Intel Xeon).", "r²SCAN single point, 9 runs (spin-polarised): from 78 s (6 atoms, 2,662 k-points) to 17 min (48 atoms, 54 k-points, cell with vacuum) on 16 vCPUs (Intel Xeon), summing to 54 min.", "r²SCAN single point, 2 runs (6 atoms, spin-polarised): 1.7 min (2,057 k-points) and 7.5 min (2,310 k-points) on 4 vCPUs (Intel Xeon).", "r²SCAN relaxation in a fixed cell, 3 runs (spin-polarised, cell with vacuum): from 1.8 min (18 atoms, 49 k-points, 4 steps) to 20 min (48 atoms, 24 k-points, 8 steps) on 16 vCPUs (Intel Xeon), summing to 26 min.", "Together these used 289 vCPU-hours.", "These runs were for 6 cuts of its faces together."]}}